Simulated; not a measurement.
{"formula": "BiSn4Te3", "space_group": "I4/mmm", "property": "electric field gradients and quadrupole couplings", "method": {"name": "r²SCAN+rVV10", "program": "dft", "known_error": "In our tests on 74 crystals, 83 quadrupole couplings of various elements lay typically 10% from the measured ones, and within 25% four times in five, though small ones can be far off."}, "notes": ["The gradients are for atoms at rest. Vzz is the tensor's principal value of largest size. A coupling is the size of eQVzz/h, for the isotope's tabulated quadrupole moment Q (Stone, IAEA, INDC(NDS)-0833, 2021, and for Bi arXiv:2503.19488). A site's number counts its element's sites in the structure's order. The gradients are calculated with harder PAW data than usual, which can change the gradients at elements other than Bi by about a tenth.", "Spin–orbit coupling is left out, which can move the gradients at and beside Bi, Sn and Te. In our tests it moved some heavy elements' by next to nothing, and Bi's in Bi₂Se₃ by over half."], "caution": "Some of these results are doubtful; see the notes after them.", "values": {"sites": {"Bi": {"Vzz_1e21_V_per_m2": -25.8, "asymmetry": 0.0, "Vzz_axis": "along c (towards a neighbouring Sn)", "isotope": "209Bi", "quadrupole_coupling_size_MHz": 263, "highest_NQR_line_MHz": 43.9}, "Sn1": {"Vzz_1e21_V_per_m2": -16.1, "asymmetry": 0.01}, "Sn2": {"Vzz_1e21_V_per_m2": -7.25, "asymmetry": 0.0}, "Te1": {"Vzz_1e21_V_per_m2": null}, "Te2": {"Vzz_1e21_V_per_m2": -2.55, "asymmetry": 0.0}}}, "structure": {"cell": {"a": 6.286, "c": 12.69}, "sites": [["Bi", "2a", 0, 0, 0], ["Sn", "4c", 0, 0.5, 0], ["Sn", "4e", 0, 0, 0.2488], ["Te", "2b", 0, 0, 0.5], ["Te", "4d", 0, 0.5, 0.25]], "relaxed_in": "r²SCAN+rVV10", "starting_structure": "a calculated one from the Alexandria database"}, "ground_state": {"method": "r²SCAN+rVV10", "program": "dft", "energy_above_hull_meV_per_atom": 40, "magnetic_order": "none"}, "notes_on_the_results": {"notes": ["In 10²¹ V/m², Vzz comes out as −0.18 (asymmetry 0.00) at Te1. That isn't given as a value, since it changes much with the k-points.", "By Löwdin's projections, Bi's p orbital along the axis of Vzz holds 1.16 electrons, and the two across it 1.06 each on average. These counts move charge from anions to cations, so they compare only between sites with like neighbours, and to about 0.03 electron. In our tests an imbalance of under 0.2 electron followed the gradient poorly.", "At Sn1, Sn2 and Te2, a coarser mesh of k-points may change the gradient by up to a quarter, or by 0.04 × 10²¹ V/m² where it is small.", "The remaining notes are on the crystal's structure and ground state.", "The crystal's relaxation began in space group Pmmn with 16 atoms in the primitive cell, and ended within 0.03 Å of the higher symmetry of space group I4/mmm."]}, "run_times": {"this_property": ["r²SCAN+rVV10 single point with electric field gradients, 2 runs (8 atoms, 800 eV cutoff): 38 s (800 k-points) and 42 s (1,600 k-points) on 16 vCPUs (Intel Xeon).", "r²SCAN+rVV10 single point (8 atoms, 392 k-points): 44 s on 4 vCPUs (Intel Xeon).", "Together these used 24 vCPU-minutes."]}}